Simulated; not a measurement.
{"formula": "LaZn3As3", "space_group": "Pnma", "property": "point defect", "of": {"defect": "La vacancy"}, "method": {"name": "HSE06 supercell at one k-point, with the atoms held where r²SCAN left them after a search in PBEsol, and corrected for its size", "program": "VASP 6.6.1, with our DFT code for the band gap and the permittivities, and pydefect 0.10.1 for the correction"}, "notes": ["Charges from +1 to −3 were calculated, in a supercell of 84 atoms whose images lie 11.6 Å apart. There, at one mean-value k-point, away from Γ, VASP relaxed 28 defect structures with PBEsol, and then, with r²SCAN, the best at each charge that the defect held. A relaxation stops, often at its first step in the second functional, once it is predicted to gain under 4 meV more in the first or 8 meV in the second, and that gain is counted. One that runs out of steps may have up to 50 meV left. The size correction (after Kumagai and Oba) uses a static permittivity of 23 to 32 by axis, from our DFT code's perturbation theory with r²SCAN. That functional gives this crystal a direct gap of only 0.50 eV, so the permittivity is a rough one, from a coarse k-mesh that avoids the points of high symmetry.", "At a charge of −1 or above, the vacancy's holes can bond the anions around it in many ways. So further starting structures brought those anions together, or moved one towards the empty site. The most promising new structures, if any, were also relaxed in r²SCAN, and count where it finds them clearly lower. A still lower one isn't ruled out. Much of the conduction-band bottom lies on La, whose 4f levels r²SCAN misplaces, so the defect's levels are less sure than usual.", "A shallow level's depth isn't the hybrid's own, since the model takes its mass and permittivity from the study in r²SCAN."], "caution": "Some of these results are doubtful; see the notes after them.", "structure": {"cell": {"a": 12.613, "b": 4.1, "c": 11.563}, "sites": [["La", "4c", 0.1622, 0.25, 0.0602], ["Zn", "4c", 0.0511, 0.25, 0.7655], ["Zn", "4c", 0.2211, 0.25, 0.3485], ["Zn", "4c", 0.4339, 0.25, 0.9643], ["As", "4c", 0.138, 0.25, 0.5664], ["As", "4c", 0.3543, 0.25, 0.7634], ["As", "4c", 0.4139, 0.25, 0.382]], "relaxed_in": "r²SCAN", "starting_structure": "a measured one from the Crystallography Open Database"}, "values": {"host_band_gap_eV": 0.44, "stable_charges": [0, -1, -2, -3], "transition_levels": [{"charges": "0/-1", "above_valence_band_eV": 0.0, "below_conduction_band_eV": 0.44, "kind": "shallow acceptor"}, {"charges": "-1/-2", "above_valence_band_eV": 0.03, "below_conduction_band_eV": 0.42, "kind": "shallow acceptor"}, {"charges": "-2/-3", "above_valence_band_eV": 0.06, "below_conduction_band_eV": 0.38, "kind": "shallow acceptor"}]}, "ground_state": {"method": "r²SCAN", "program": "our DFT code", "energy_above_hull_meV_per_atom": 0, "magnetic_order": "none"}, "notes_on_the_results": {"notes": ["VASP then ran HSE06 on two of the defect's structures and on the perfect cell, with the atoms held. Those are the states that were stable in r²SCAN or might become so, and the hybrid hasn't tested any other charge. The valence-band top is the perfect cell's highest level, moved by r²SCAN's step from its k-point to the true top, and the gap of 0.4 eV is HSE06's by our DFT code.", "As the Fermi level rises through the gap, the defect's charge goes from 0 to −1, then −2, then −3. (0/−1) is shallow: no deeper state of its hole was found, and a hydrogen-like model with a calculated band mass of 0.4 free-electron masses binds it by under 0.01 eV. (−1/−2) is shallow: no deeper state of its hole was found, and a hydrogen-like model with a calculated band mass of 0.4 free-electron masses binds it by roughly 0.027 eV. (−2/−3) is shallow: no deeper state of its hole was found, and a hydrogen-like model with a calculated band mass of 0.4 free-electron masses binds it by roughly 0.061 eV. No positive state was found to be stable in the gap.", "Counting from the valence-band top, the study from r²SCAN's energies, in the same gap, has (0/−1) shallow, under 0.01 eV from the valence-band top by a hydrogen-like model; (−1/−2) shallow, about 0.027 eV from the valence-band top by a hydrogen-like model; (−2/−3) shallow, about 0.061 eV from the valence-band top by a hydrogen-like model.", "At a charge of −3, its 7 nearest As (at first 3.06 to 3.25 Å away) move about 0.05 Å outwards, and its 5 nearest Zn (at first 3.42 to 3.69 Å away) move by up to 0.3 Å inwards.", "In HSE06 some of the charge is in a band at a charge of −2, so that state is left out.", "These further numbers aren't settled. A state at a charge of −2 isn't counted, since some of the charge is in a band. If it is counted, then by HSE06's own states, at −2 and −3, (−2/−3) lies 0.20 eV above the valence-band top. The energy of so spread a hole depends on the cell. At its one k-point, the perfect crystal's highest filled level lies 0.17 eV below the valence-band top, and the hole gains up to 0.07 eV by exchange with itself.", "Another form of this crystal is 3 meV per atom lower, so this one may be unstable to a distortion that this supercell can't hold.", "The remaining notes are on the crystal's structure and ground state.", "In r²SCAN, a gap as narrow as this crystal's is often half the real one, or less."], "on_the_method": {"known_error": "This sort of defect wasn't checked systematically, but donors' levels deeper than 0.1 eV were 0.3 eV from measured ones on average, and anion vacancies' 0.5 eV."}}, "run_times": {"this_property": ["Our DFT code, r²SCAN single point (28 atoms, 20 k-points): 16 s on 4 vCPUs (Intel Xeon 6975P-C).", "Our DFT code, HSE06 single point with band energies (28 atoms, 24 k-points, bands at 1 k-point): 7.1 min on 32 vCPUs (Intel Xeon).", "Our DFT code, r²SCAN single point with band energies (28 atoms, 32 k-points, bands at 4 k-points): 42 s on 4 vCPUs (Intel Xeon).", "Our DFT code, r²SCAN DFPT permittivity and Born charges with their ground state (28 atoms, 12 k-points): 12 min on 16 vCPUs (Intel Xeon).", "Our DFT code, r²SCAN DFPT Γ-point phonons with their ground state (28 atoms, 12 k-points): 39 min on 16 vCPUs (Intel Xeon).", "pydefect, finite-size charge corrections, 31 runs: 2 to 4 s each on 4 vCPUs, summing to 81 s.", "Its runs, timed or not, include those on the perfect crystal, and the semilocal search for the defect's structures."]}}